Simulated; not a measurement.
{"material": "amorphous SiO₂/largely crystalline HfO₂ with an oxide layer of 50% Nb and 50% Tb", "family": "dipole layers between amorphous silica and largely crystalline hafnia", "design": {"dopant": "Nb", "codopant": "Tb", "share": 50}, "added_cations_1e14_per_cm2": {"Nb": 3.63, "Tb": 3.63}, "method": "Learned potentials made this structure. NEP89 quenched the two films, and PET-MAD relaxed them, and then, with every mass set to 25 u, melted the middle of the stack at 5000 K, held it at 3200 K for 4.5 ps, cooled it to 1400 K in 9 ps and then to 100 K, and relaxed it. r²SCAN in our DFT code at 500 eV (PAW, Γ point, dipole correction) then relaxed it for up to 12 steps, towards 0.12 eV/Å. Atoms tagged 0 stayed where the potentials put them, and those tagged 2 moved as one body. The undoped stacks' and crystalline oxides' values were calculated beforehand in our DFT code, with the same PAW files. A threshold shift is the vacuum step of a blank, which is the same stack with a layer of HfO₂, less this stack's. The learned potential is poor for open 4f shells, so it melted Y in place of Tb, and only the DFT relaxation tells the two apart. There Tb is trivalent, with its 4f electrons held in the core, so their levels are left out of the gap.", "check_against_measurements": "This method missed its check: for six elements, differences between mean shifts were 0.32 V off, where 0.25 was allowed and predicting no change gives 0.44. That supports a large change's direction, and not its size. The other quantities are unchecked. No measured shift was compared for Nb. No measured shift was compared for Tb.", "limits": "There is no silicon channel, gate metal or fixed charge, and the layer was put at the interface by hand. The potentials have no explicit long-range electrostatics. PET-MAD's energies favour large dipoles more than r²SCAN's do, so it probably exaggerates differences between layers. The slab's free faces can set its gap. The melt's height is fixed by an assumed volume for each oxide, which the added thickness mostly repeats.", "note": "This is one small glass. Its step scatters from glass to glass by 0.6 to 1.2 V, depending on the layer, so only the mean of many is a prediction. A state's shares are as our DFT code divides it among the atoms, and another division would give other shares.", "caution": "Some of these results are doubtful; see the notes after them.", "zero_of_the_shifts": "The blank only adds HfO₂ to HfO₂, which should shift nothing, yet its vacuum step lies 0.26 ± 0.05 V from that of the stack with no layer, for an unknown cause. So the zero of these shifts is unsure by about that much, and those from the blank were mostly more negative than the measured ones. This layer's mean shift is negative from the blank and positive from the stack with no layer, so the calculation doesn't show which way it moves a threshold.", "threshold_shift_of_all_cells_V": {"mean": -0.138, "standard_error": 0.072, "cells": 128, "mean_from_the_stack_with_no_layer": 0.127}, "r2SCAN": {"vacuum_step_hafnia_less_silica_eV": -1.958, "slab_gap_eV": 3.077, "highest_filled_state_shares": {"O": 0.95, "Si": 0.04, "Hf": 0.0, "Nb": 0.0, "Tb": 0.01}, "lowest_empty_state_shares": {"O": 0.32, "Si": 0.0, "Hf": 0.05, "Nb": 0.62, "Tb": 0.01}, "threshold_shift_V": 0.097, "largest_force_left_eV_per_angstrom": 0.075, "dopants": {"Nb": {"effective_coordination_number": 4.73, "oxygen_bond_angstrom": 1.925, "share_of_its_oxygens_on_Si": 0.05, "share_of_its_oxygens_on_Hf": 0.7}, "Tb": {"effective_coordination_number": 5.18, "oxygen_bond_angstrom": 2.267, "share_of_its_oxygens_on_Si": 0.11, "share_of_its_oxygens_on_Hf": 0.68}}, "Si_O_Si_bridges": 46, "oxygens_on_one_Si": 4, "O_O_bonds": 0}, "structure_from_the_learned_potentials": {"cell_angstrom": [10.5, 10.5, 29.0], "elements": "O O O O Si O Si O O O O O Si O O Si Si Si O Si Si O O O Si O Si O O Si O O O Si O O O O O Si Si O O Si O O O O O Si Si O O O O O O Si Si O Si O O O Si Si O O Si O O Si O Hf Hf O O O O O O O O O O O O Hf O O Hf Hf O O O Hf Hf O O Hf O Hf Hf O Hf Hf Hf Hf O O Hf O Hf O O O O O O O O O O Hf O O O O Hf Hf Hf Hf O O O O Hf O Hf O O Hf O O O O Nb O O Tb O O O O Nb O Nb O O O Tb O O Nb O O Tb Tb", "tags": "010011110010000101000110111100010010000011101100100010111111000110101101212112222211122112221222111211121121112222121111211121222112122222212111111111111111111111111111", "positions_angstrom": [[7.958, 3.794, 7.361], [6.112, 8.516, 9.779], [5.118, 6.359, 5.061], [9.864, 5.05, 5.81], [2.953, 9.626, 9.23], [0.692, 3.167, 9.475], [3.462, 4.389, 10.62], [4.732, 8.03, 12.173], [9.252, 0.925, 7.512], [0.346, 1.408, 5.379], [4.715, 3.63, 11.301], [6.62, 9.999, 7.375], [1.799, 3.466, 8.323], [5.679, 4.941, 7.149], [5.818, 0.955, 5.202], [0.795, 8.212, 11.622], [1.825, 1.175, 6.057], [6.078, 8.627, 11.422], [1.164, 7.209, 6.267], [4.845, 2.131, 5.752], [5.746, 4.946, 5.517], [6.457, 3.606, 9.413], [6.947, 2.309, 11.657], [1.703, 10.051, 6.062], [0.753, 3.31, 11.099], [2.053, 7.297, 12.172], [8.002, 6.301, 11.736], [6.972, 5.021, 11.58], [5.318, 7.782, 7.39], [0.31, 5.913, 6.841], [3.46, 8.271, 5.716], [2.11, 4.153, 11.467], [8.858, 8.914, 8.541], [5.643, 9.071, 8.324], [3.177, 8.502, 10.306], [2.117, 8.838, 8.141], [7.311, 4.863, 5.052], [4.976, 3.59, 5.0], [1.847, 2.175, 7.345], [2.095, 8.552, 6.542], [9.486, 7.491, 9.19], [1.244, 9.764, 11.745], [7.773, 0.589, 9.769], [9.296, 1.217, 5.882], [6.297, 10.201, 11.771], [3.196, 3.854, 9.086], [4.357, 10.012, 8.642], [9.771, 6.56, 7.867], [8.59, 6.599, 10.213], [6.4, 3.652, 7.833], [5.002, 7.804, 5.79], [8.697, 2.614, 5.306], [0.308, 7.838, 10.112], [8.28, 0.032, 5.333], [10.286, 0.243, 9.781], [8.749, 0.484, 12.287], [3.822, 5.974, 10.68], [9.003, 0.029, 8.846], [7.449, 0.788, 11.356], [8.866, 6.029, 13.054], [6.719, 10.214, 5.737], [3.318, 1.574, 5.479], [5.481, 2.404, 7.262], [1.009, 1.794, 11.655], [1.036, 0.495, 10.738], [8.514, 4.124, 5.864], [2.329, 0.5, 9.759], [6.064, 8.851, 5.113], [6.312, 3.668, 11.012], [7.222, 7.702, 12.043], [1.253, 4.799, 7.574], [3.47, 7.378, 11.382], [6.206, 2.379, 22.176], [8.623, 2.318, 19.851], [7.671, 2.377, 23.569], [2.19, 7.635, 20.205], [7.503, 5.831, 18.121], [0.953, 5.88, 22.179], [0.953, 9.384, 22.176], [0.956, 2.383, 22.186], [8.929, 9.393, 21.978], [3.717, 7.633, 23.935], [6.044, 4.317, 16.651], [7.222, 9.389, 18.299], [10.183, 6.039, 18.552], [6.523, 4.125, 23.998], [3.68, 9.394, 21.979], [8.692, 5.841, 19.915], [4.661, 2.368, 14.88], [3.715, 4.131, 23.946], [5.093, 7.628, 22.469], [7.675, 5.876, 23.568], [2.132, 6.203, 18.104], [1.278, 7.632, 23.988], [8.931, 2.38, 21.987], [5.087, 0.63, 22.468], [6.086, 7.621, 18.527], [10.026, 0.583, 20.249], [7.55, 7.562, 20.005], [10.337, 0.633, 22.471], [4.816, 0.572, 20.197], [10.397, 7.555, 14.564], [3.422, 9.384, 19.876], [6.528, 7.628, 23.994], [3.434, 5.896, 19.875], [1.934, 5.575, 16.05], [7.676, 9.381, 23.565], [0.663, 4.023, 18.543], [4.888, 5.893, 18.515], [2.222, 4.244, 19.982], [2.425, 5.88, 23.565], [6.202, 9.379, 22.179], [2.424, 2.381, 23.573], [8.963, 4.132, 23.942], [2.08, 9.129, 18.193], [1.271, 0.63, 23.997], [8.926, 6.82, 15.743], [10.014, 4.119, 20.317], [4.529, 2.622, 18.286], [7.525, 0.618, 20.093], [8.962, 0.629, 23.943], [2.318, 0.61, 19.945], [4.745, 4.103, 20.351], [6.0, 4.109, 18.64], [6.52, 0.63, 23.994], [10.081, 7.669, 20.395], [3.713, 0.633, 23.942], [1.275, 4.134, 24.0], [10.34, 7.633, 22.466], [3.275, 2.453, 19.875], [8.661, 9.404, 19.853], [10.339, 4.129, 22.474], [4.801, 7.696, 20.304], [8.93, 5.882, 21.982], [8.967, 7.634, 23.935], [3.683, 5.878, 21.982], [2.424, 9.384, 23.563], [3.68, 2.385, 21.987], [5.087, 4.126, 22.473], [1.785, 7.702, 15.734], [6.204, 5.876, 22.183], [6.052, 0.525, 18.552], [7.892, 4.294, 15.038], [2.006, 2.501, 18.201], [10.15, 8.132, 12.718], [10.161, 2.075, 14.453], [0.793, 7.636, 18.836], [0.877, 5.749, 14.36], [0.455, 4.475, 16.618], [0.813, 0.624, 18.311], [7.131, 2.284, 18.182], [10.07, 9.088, 18.346], [3.168, 4.059, 16.146], [9.904, 2.426, 18.322], [3.692, 2.221, 16.39], [9.979, 3.882, 11.808], [9.376, 0.492, 14.115], [7.818, 0.685, 15.022], [7.519, 4.128, 20.019], [10.258, 9.572, 14.99], [9.818, 4.265, 13.893], [4.648, 9.16, 18.2], [6.104, 7.198, 16.378], [7.373, 5.821, 16.17], [5.234, 0.826, 16.725], [2.496, 0.715, 16.264], [3.274, 9.218, 16.368], [6.731, 2.436, 15.669]]}, "structure_after_r2SCAN": {"cell_angstrom": [10.5, 10.5, 29.0], "elements": "O O O O Si O Si O O O O O Si O O Si Si Si O Si Si O O O Si O Si O O Si O O O Si O O O O O Si Si O O Si O O O O O Si Si O O O O O O Si Si O Si O O O Si Si O O Si O O Si O Hf Hf O O O O O O O O O O O O Hf O O Hf Hf O O O Hf Hf O O Hf O Hf Hf O Hf Hf Hf Hf O O Hf O Hf O O O O O O O O O O Hf O O O O Hf Hf Hf Hf O O O O Hf O Hf O O Hf O O O O Nb O O Tb O O O O Nb O Nb O O O Tb O O Nb O O Tb Tb", "tags": "010011110010000101000110111100010010000011101100100010111111000110101101212112222211122112221222111211121121112222121111211121222112122222212111111111111111111111111111", "positions_angstrom": [[7.958, 3.794, 7.361], [6.1, 8.477, 9.76], [5.118, 6.359, 5.061], [9.864, 5.05, 5.81], [2.949, 9.621, 9.235], [0.679, 3.16, 9.471], [3.37, 4.36, 10.645], [4.703, 7.956, 12.138], [9.252, 0.925, 7.512], [0.346, 1.408, 5.379], [4.623, 3.591, 11.332], [6.62, 9.999, 7.375], [1.799, 3.466, 8.323], [5.679, 4.941, 7.149], [5.818, 0.955, 5.202], [0.721, 8.154, 11.646], [1.825, 1.175, 6.057], [6.001, 8.624, 11.385], [1.164, 7.209, 6.267], [4.845, 2.131, 5.752], [5.746, 4.946, 5.517], [6.402, 3.555, 9.408], [6.871, 2.294, 11.658], [1.703, 10.051, 6.062], [0.664, 3.272, 11.102], [2.015, 7.284, 12.196], [7.858, 6.302, 11.638], [6.809, 5.051, 11.477], [5.318, 7.782, 7.39], [0.31, 5.913, 6.841], [3.46, 8.271, 5.716], [2.003, 4.153, 11.471], [8.858, 8.914, 8.541], [5.643, 9.071, 8.324], [3.153, 8.49, 10.313], [2.117, 8.838, 8.141], [7.311, 4.863, 5.052], [4.976, 3.59, 5.0], [1.847, 2.175, 7.345], [2.095, 8.552, 6.542], [9.472, 7.49, 9.176], [1.129, 9.716, 11.797], [7.706, 0.589, 9.713], [9.296, 1.217, 5.882], [6.122, 10.22, 11.687], [3.182, 3.831, 9.106], [4.357, 10.012, 8.642], [9.771, 6.56, 7.867], [8.533, 6.599, 10.175], [6.4, 3.652, 7.833], [5.002, 7.804, 5.79], [8.697, 2.614, 5.306], [0.291, 7.8, 10.11], [8.28, 0.032, 5.333], [10.24, 0.247, 9.811], [8.585, 0.337, 12.207], [3.745, 5.939, 10.676], [8.984, 0.033, 8.84], [7.327, 0.761, 11.281], [8.6, 5.914, 13.008], [6.719, 10.214, 5.737], [3.318, 1.574, 5.479], [5.481, 2.404, 7.262], [0.981, 1.771, 11.671], [0.991, 0.456, 10.78], [8.514, 4.124, 5.864], [2.298, 0.455, 9.818], [6.064, 8.851, 5.113], [6.206, 3.643, 10.986], [7.191, 7.752, 12.01], [1.253, 4.799, 7.574], [3.41, 7.345, 11.368], [5.173, 1.83, 21.89], [7.662, 1.778, 19.539], [6.638, 1.828, 23.282], [1.189, 7.1, 19.972], [6.612, 5.328, 17.844], [-0.08, 5.33, 21.893], [-0.08, 8.835, 21.889], [-0.077, 1.833, 21.899], [7.896, 8.843, 21.692], [2.684, 7.084, 23.648], [5.253, 3.786, 16.358], [6.276, 8.865, 18.013], [9.281, 5.484, 18.286], [5.49, 3.576, 23.712], [2.647, 8.844, 21.693], [7.746, 5.304, 19.618], [3.68, 1.849, 14.537], [2.682, 3.582, 23.659], [4.06, 7.078, 22.183], [6.643, 5.327, 23.281], [1.239, 5.682, 17.882], [0.245, 7.083, 23.701], [7.898, 1.831, 21.7], [4.054, 0.08, 22.182], [5.159, 7.081, 18.243], [9.029, 0.05, 19.944], [6.565, 7.022, 19.733], [9.304, 0.083, 22.184], [3.828, 0.03, 19.929], [9.725, 7.089, 14.384], [2.447, 8.852, 19.593], [5.496, 7.078, 23.708], [2.491, 5.346, 19.584], [1.209, 5.052, 15.865], [6.643, 8.832, 23.278], [-0.28, 3.471, 18.243], [3.972, 5.346, 18.218], [1.243, 3.699, 19.699], [1.392, 5.33, 23.278], [5.17, 8.83, 21.893], [1.391, 1.832, 23.287], [7.93, 3.582, 23.656], [1.157, 8.568, 17.926], [0.238, 0.08, 23.711], [8.153, 6.291, 15.577], [9.034, 3.562, 20.024], [3.636, 1.993, 18.028], [6.53, 0.085, 19.816], [7.93, 0.08, 23.657], [1.33, 0.071, 19.62], [3.759, 3.562, 20.048], [5.064, 3.552, 18.336], [5.487, 0.08, 23.707], [9.08, 7.118, 20.112], [2.68, 0.083, 23.655], [0.242, 3.584, 23.713], [9.308, 7.083, 22.18], [2.302, 1.904, 19.577], [7.687, 8.872, 19.56], [9.306, 3.58, 22.187], [3.799, 7.139, 20.005], [7.897, 5.333, 21.696], [7.934, 7.084, 23.649], [2.65, 5.328, 21.696], [1.391, 8.835, 23.277], [2.647, 1.835, 21.701], [4.055, 3.577, 22.187], [1.019, 7.169, 15.577], [5.171, 5.326, 21.896], [5.094, 0.018, 18.278], [7.045, 3.906, 14.638], [1.076, 1.974, 17.898], [10.021, 7.984, 12.661], [9.779, 1.655, 14.51], [-0.146, 7.1, 18.582], [0.282, 5.294, 14.142], [-0.361, 3.984, 16.299], [-0.136, 0.069, 17.934], [6.211, 1.742, 17.909], [9.127, 8.531, 18.088], [2.41, 3.53, 16.04], [8.957, 1.904, 18.004], [2.805, 1.656, 16.105], [9.812, 3.731, 11.769], [8.913, 0.132, 14.1], [7.269, 0.434, 14.802], [6.544, 3.597, 19.727], [9.537, 9.113, 15.031], [9.196, 3.816, 13.834], [3.733, 8.669, 17.943], [5.249, 6.694, 16.081], [6.558, 5.356, 15.883], [4.353, 0.307, 16.368], [1.578, 0.18, 16.042], [2.444, 8.73, 16.102], [5.807, 1.996, 15.218]]}, "notes_on_the_results": {"known_limit": "Where our DFT code holds a lanthanide's 4f shell in the core, it uses pslibrary's PAW files with an added f projector. That projector was set by agreement with VASP, so a repeat in VASP isn't wholly independent. "}, "run_times": ["melt and quench of 2 cells with the learned potential PET-MAD, 64 runs (168 atoms): 2,110 to 5,756 s each on 4 vCPUs (AMD EPYC, Intel Xeon).", "r²SCAN relaxation in our DFT code, 128 runs (168 atoms): 141 to 1,227 s each on 16 vCPUs (AMD EPYC, Intel Xeon).", "HSE06 single point in our DFT code, 4 runs (168 atoms): 643 to 1,823 s each on 16 vCPUs (AMD EPYC, Intel Xeon)."]}